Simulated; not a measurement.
{"formula": "Sc4RuRh", "space_group": "P4/mmm", "property": "Mössbauer parameters", "of": {"nucleus": "99Ru"}, "method": {"name": "r²SCAN", "program": "dft", "known_error": "In our tests its isomer shifts missed 11 measured ones by 0.06 mm/s on average, of a range of 1.9."}, "notes": ["The parameters are for atoms at rest. Velocities are for the γ ray of 89.4 keV. The coupling is eQVzz, for the excited level's tabulated quadrupole moment Q of +231 mb (Stone, IAEA, INDC(NDS)-0833, 2021).", "The hyperfine field rests on the calculated magnetic order, leaves out its orbital and dipolar parts, which can be as large, and isn't given as a value. In our tests on two oxides, with parallel spins, it was 0.9 and 2.9 times the measured one.", "The isomer shift is against Ru metal, from the density at the nucleus by a straight line that is fitted to the measured shifts of 11 sites. Four of those are complex ions, which we calculated in salts of our own choice. We haven't compared this nucleus's calculated couplings with measured ones.", "The gradients are those of the magnetic state, whose order, uneven filling of the orbitals or slight distortion can give a site a gradient or an asymmetry that the structure's symmetry forbids.", "The remaining notes are on the crystal's structure and ground state.", "r²SCAN can give a metal moments that are too large, or that the real one lacks, and can choose the wrong order."], "caution": "The crystal's structure or ground state is in some doubt; see the notes after the results.", "structure": {"cell": {"a": 3.229, "c": 11.452}, "sites": [["Sc", "2g", 0, 0, 0.363], ["Sc", "2h", 0.5, 0.5, 0.1325], ["Ru", "1a", 0, 0, 0], ["Rh", "1d", 0.5, 0.5, 0.5]], "relaxed_in": "r²SCAN", "starting_structure": "a calculated one from the Alexandria database"}, "values": {"sites": {"Ru": {"isomer_shift_mm_per_s": 0.01, "quadrupole_coupling_mm_per_s": 0.52, "Vzz_1e21_V_per_m2": 6.77, "asymmetry": 0, "Vzz_axis": "along c", "contact_hyperfine_field_T": null}}}, "ground_state": {"method": "r²SCAN", "program": "dft", "energy_above_hull_meV_per_atom": 52, "magnetic_order": "ferromagnetic", "kind_of_order_is_decided_in_this_method": false}, "notes_on_the_results": {"notes": ["At Ru the calculation gives a contact hyperfine field of +14.2 T, counted as positive along the crystal's net spin moment.", "By Löwdin's projections, Ru's d orbitals hold 7.58 electrons, and dxy + dx²−y² − (dxz + dyz)/2 − dz² is −0.08, with z along the axis of Vzz. These counts move charge from anions to cations, so they compare only between sites with like neighbours, and to about 0.03 electron. A positive imbalance makes Vzz more positive, but uneven p orbitals, which aren't counted, often outweigh it.", "The remaining notes are on the crystal's structure and ground state.", "The magnetic order is undecided, since a rougher run with opposed spins, which are slight within the atomic spheres, ended near or below parallel spins and wasn't followed up."]}, "run_times": {"this_property": ["r²SCAN single point with electric field gradients, 2 runs (6 atoms, spin-polarised): 25 s (1,536 k-points) and 45 s (3,240 k-points) on 16 vCPUs.", "r²SCAN single point (6 atoms, 968 k-points, spin-polarised): 72 s on 4 vCPUs (AMD EPYC).", "Together these used 23 vCPU-minutes."]}}